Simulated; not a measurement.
{"formula": "V2O5", "space_group": "Pmmn", "property": "point defect", "of": {"defect": "Ti on V's site"}, "method": {"name": "HSE06 supercell at one k-point, with the atoms held where r²SCAN+rVV10 left them after a search in PBEsol, and corrected for its size", "program": "VASP 6.6.1, with our DFT code for the band gap and the permittivities, and pydefect 0.10.1 for the correction", "known_error": "Only two deep acceptors' levels were checked, which were 0.06 and 0.13 eV deeper than measured."}, "notes": ["Charges from +3 to −1 were calculated, in a supercell of 112 atoms whose images lie 11.0 Å apart. There, at one mean-value k-point, away from Γ, VASP relaxed 15 defect structures with PBEsol, and then, with r²SCAN+rVV10, the best at each charge that the defect held. A relaxation stops, often at its first step in the second functional, once it is predicted to gain under 4 meV more in the first or 8 meV in the second, and that gain is counted. One that runs out of steps may have up to 50 meV left. The size correction (after Kumagai and Oba) uses a static permittivity of 5 to 27 by axis.", "Where Ti has a partly filled d or f shell, its levels are less sure, since its structures and spins are r²SCAN's, and a hybrid too can misplace such a shell.", "This Ti has no valence electron left to give once the defect's charge is −1, so at +1 the further holes are on the host's atoms, some of which may have formed a new bond. Only the nearest neighbours are listed, so longer bonds may be left out.", "In such a compound of V, HSE06's gap may be too wide as well as too narrow, and the levels' depths err with it.", "The remaining notes are on the crystal's structure and ground state.", "A real form can lie above another if it is made at high pressure or temperature. DFT can also misrank two forms, as r²SCAN puts rutile above anatase, and hcp Co above bcc.", "In our tests on thirteen oxides of pentavalent V, the gap in r²SCAN was from 13% narrower than the measured one to 30% wider, and more often wider."], "caution": "Some of these results are doubtful; see the notes after them.", "structure": {"origin_choice": 2, "cell": {"a": 3.535, "b": 11.564, "c": 4.222}, "sites": [["V", "4e", 0.25, 0.1018, 0.1118], ["O", "2a", 0.25, 0.25, 1.0064], ["O", "4e", 0.25, 0.1032, 0.4852], ["O", "4e", 0.25, 0.5687, 0.9962]], "relaxed_in": "r²SCAN+rVV10", "starting_structure": "a measured one from the Crystallography Open Database"}, "values": {"host_band_gap_eV": 3.26, "stable_charges": [2, 1, -1], "transition_levels": [{"charges": "+2/+1", "above_valence_band_eV": 1.35, "below_conduction_band_eV": 1.92}, {"charges": "+1/-1", "above_valence_band_eV": 1.66, "below_conduction_band_eV": 1.6}]}, "ground_state": {"method": "r²SCAN+rVV10", "program": "our DFT code", "energy_above_hull_meV_per_atom": 13, "magnetic_order": "none"}, "notes_on_the_results": {"notes": ["VASP then ran HSE06 on four of the defect's structures and on the perfect cell, with the atoms held. Those are the states that were stable in r²SCAN or might become so, and the hybrid hasn't tested any other charge. The valence-band top is the perfect cell's highest level, moved by r²SCAN's step from its k-point to the true top, and the gap of 3.3 eV is HSE06's by our DFT code.", "As the Fermi level rises through the gap, the defect's charge goes from +2 to +1, then −1. (+2/+1) lies 1.35 eV above the valence-band top and 1.92 eV below the conduction-band bottom. (+1/−1) lies 1.66 eV above the valence-band top and 1.60 eV below the conduction-band bottom. It takes more than one electron at once (negative U), and there the charge 0 lies 0.36 eV higher.", "Counting from the valence-band top, the study from r²SCAN+rVV10's energies, in the same gap, has (+2/+1) at 1.27 eV; (+1/−1) at 1.51 eV.", "At a charge of −1, it has 4 O at 1.68 to 1.95 Å, where V had 4 O at 1.58 to 1.87 Å. At a charge of +1, it has 6 O at 1.88 to 1.97 Å, where V had 5 O at 1.58 to 2.03 Å, and lies 0.7 Å off the site, and one O atom has moved 1.1 Å off its site. At a charge of +2, with one unpaired electron and 90% of the atoms' spin on two O, it has 6 O at 1.86 to 2.07 Å, where V had 5 O at 1.58 to 2.03 Å, and lies 0.9 Å off the site, and one O atom has moved 1.2 Å off its site.", "At a charge of +2, HSE06 leaves a force of 1.0 eV/Å, net of any in the perfect cell, on an atom, so that state might gain up to some tenths of an eV by relaxing.", "The remaining notes are on the crystal's structure and ground state.", "The crystal lies 13 meV per atom above another structure of this formula, one from our own calculations in space group P4/n."]}, "run_times": {"this_property": ["Our DFT code, r²SCAN single point, 2 runs (14 atoms): 7 s (48 k-points) and 10 s (224 k-points) on 4 vCPUs.", "Our DFT code, r²SCAN single point with band energies (14 atoms, 48 k-points, bands at 97 k-points): 6 s on 16 vCPUs (AMD EPYC).", "Our DFT code, r²SCAN single point with band energies, 3 runs (14 atoms): from 6 s (48 k-points, bands at 8 k-points) to 9 s (48 k-points, bands at 31 k-points) on 4 vCPUs (Intel Xeon), summing to 23 s.", "Our DFT code, HSE06 single point with band energies (14 atoms, 64 k-points, bands at 3 k-points): 33 s on 16 vCPUs (AMD EPYC).", "Our DFT code, r²SCAN DFPT Γ-point phonons, permittivity and Born charges with their ground state (14 atoms, 100 k-points, further k-points of its own for the field's response): 23 s on 16 vCPUs (AMD EPYC).", "pydefect, finite-size charge corrections, 19 runs: 3 to 4 s each on 4 vCPUs (AMD EPYC), summing to 58 s.", "Its runs, timed or not, include those on the perfect crystal, and the semilocal search for the defect's structures."]}}